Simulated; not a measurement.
{"film": "amorphous In–Ga–Zn oxide (In:Ga:Zn = 3:1:2)", "defect": "one H in an oxygen vacancy", "method": "Plane-wave PAW DFT in VASP 6.6.1, with the potentials In_d, Ga_d_GW, Zn, O and H, at 450 eV, in a periodic amorphous cell of about 72 metal atoms, made self-consistent at the one k-point (¼, ¼, ¼). Each run begins with a rough one in PBEsol, which in a charged cell gives a BRMIX warning, as it starts from neutral atoms. Every run is a single point at a structure that r²SCAN relaxed in our DFT code, in a cell that a learned potential had quenched. A defect's structure is a minimum from a search about one site. It needn't be the lowest there, nor its charge the stable one. The cell has one defect for about 100 O, and a uniform background cancels any charge. Its O are matched to the perfect film's by the least movement, which also names any vacant site, and a distance from the defect is from the nearest of that site and its H. r²SCAN and LAK are meta-GGAs, and HSE06 is a screened hybrid. A shift is a core electron's binding energy, as XPS sees it, less its element's mean in the perfect cell. An initial-state shift has no hole, and is that of the depth of r²SCAN's 1s level, for the metals too. A shift with the hole comes from the cost in total energy of taking an electron from one atom's O 1s, In 3d, Ga 2p or Zn 2p shell and out of the cell, while the valence electrons relax, without spin, and the atoms and the other core electrons are held. That cost less the 1s level's depth is set against its mean over eight O, or two atoms of that metal, drawn at random from the perfect cell, and the difference is added to the initial-state shift. A defect's cell is aligned with the perfect one on the levels of the half of the atoms that lie furthest from the defect. The atoms described are any hydroxyl's O, the nearest metal to any H on metal and, where electrons are trapped, the nearby metal or pair of metals whose spheres gain most s electrons in r²SCAN. Beside an H, those must also match the metals that hold the electrons in our DFT code. If that leaves no O or no metal, the most changed one is added, which is that within 4 Å whose 1s level the defect moves most, up or down. In, Ga and Zn count as bonded to O within 2.65, 2.35 and 2.5 Å, and to H within 2.45, 2.2 and 2.25, and H to O within 1.3.", "film's_making": "The film is modelled by 7 cubic, periodic and stoichiometric cells of 168 atoms, with no surface and no hydrogen of their own. A learned potential cooled each from a melt, at 10 K/ps from 1,900 to 700 K, at no pressure. 1 more of this film's cells was dropped for beginning to crystallise. r²SCAN relaxed the cells to zero pressure, though a cube keeps a shear stress of about 1 GPa, and aged them: it put a vacancy (neutral, and +2) or a proton at each O, or a hydride beside each metal atom, relaxed, undid that and relaxed again, and kept any form that was over 0.04 eV lower with no O–O or metal–metal bond. A wider search can still find lower ones. A sputtered or ALD film isn't made so, and its structure may differ.", "known_errors": "An initial-state shift can have the wrong sign beside a defect: in our first 450 or so defects, r²SCAN's hole added 0.4 to 1.0 eV at a hydroxyl, and took 0.3 to 1.0 eV from a metal with trapped electrons, 0.2 ± 0.1 from a hydride's metal and 0.1 ± 0.2 from an O beside a vacancy. Beside a charged defect that was alone, with no free carriers, the shifts would be roughly 0.2 eV higher for each positive charge and lower for each negative one, which can be 100% of them, and that isn't added. The few drawn atoms leave the zero of the shifts with a hole unsure by about 0.04 eV, or 8% of a shift of 0.5 eV. In five defects' cells, a cutoff of 600 eV or four k-points moved r²SCAN's shifts by at most 0.01 eV, or 2% of their mean size. Between gases, such shifts were within about 5% of those of PySCF with all electrons, though each metal had only two or three gases. No larger cell was tried, and no second code has repeated a film.", "lab_check": "Against hydroxyls' measured O 1s shifts in eight crystalline hydroxides and oxyhydroxides, r²SCAN's were 14% (0.16 eV) off on average, mostly too small, which passes our bar of 25%. LAK's and HSE06's were 12% off. In amorphous InGaZnO₄, ZnGa₂O₄ and ZnAl₂O₄, seven separations of O 1s from a metal's line, less the same in that metal's own oxide, were 92% (0.23 eV) off in r²SCAN, which misses that bar, though the sources themselves scatter by 0.1 to 0.3 eV. The shifts of metal–metal bonds in GaSe and InSe had the right sign and were 33% too small, but are too few for a test. No shift at a vacancy or a hydride was checked.", "series": "XPS shifts: single H atoms in oxygen vacancies in amorphous In–Ga–Zn oxide (In:Ga:Zn = 3:1:2)", "cell": {"name": "cell 6, site 148, from a later search", "atoms_with_no_defect": "In36 Ga12 Zn24 O96", "side_Å": 12.86, "film's_density_g/cm³": 6.19}, "charge": "−1", "hydrogen_is": "H on metal", "metals_about_the_vacant_site_in_the_perfect_film": "InZn2", "atoms_within_4_Å_of_the_defect_or_described_below,_by_their_numbers_in_this_cell,_xyz_in_Å": "the vacant site: 0.03 -0.72 0.93; H 167: 0.00 0.00 0.00; Zn 58: -1.51 -0.66 -0.25; Zn 71: -0.51 -0.74 2.62; In 10: 1.25 -2.11 1.13; In 11: 0.06 1.71 -0.96; O 83: -1.97 1.26 -0.61; O 141: 2.20 1.19 -0.88; O 101: 0.38 0.13 -2.66; O 108: -1.27 1.08 2.79; Ga 40: 2.09 -0.23 -2.09; O 139: 1.99 -1.91 -1.31; O 82: -1.80 -2.17 -1.38; O 72: -3.10 -0.80 0.93; O 100: 3.22 -0.63 1.31; O 75: -0.13 3.16 0.67; O 73: -1.83 -2.13 3.23; Ga 37: 3.01 1.14 0.77; O 143: 2.09 1.48 2.39; O 135: 0.48 -3.89 -0.12; O 158: 0.76 -0.74 4.27; Zn 67: -2.96 1.19 1.40; Zn 50: -0.75 -3.77 2.62; O 125: 1.06 -3.50 3.13; In 14: 0.14 -3.09 -2.01; In 25: 0.37 2.59 2.84; In 12: 2.78 -0.14 3.60; O 87: 2.96 -3.43 1.14", "about_this_form": ["In r²SCAN this form's highest filled level lies over the conduction edge or within 0.3 eV of it, so in a larger cell the band may take its electrons.", "Its H is bonded as at charge +1, and metals nearby trap the two further electrons. Except in Ga-rich films with no In, such forms nearly always lie over their site's form at +1 in HSE06, even with the Fermi level at the conduction edge."], "atoms": [{"line": "O 1s of atom 83", "is": "the most changed O within 4 Å", "neighbours_(and_how_many_O_each_metal_has)": "Ga at 1.82 Å (4 O), Zn at 2.00 Å (3 O), In at 2.11 Å (5 O), Zn at 2.24 Å (6 O)", "from_the_defect_Å": 2.41, "in_the_perfect_film": "Ga at 1.83 Å (4 O), Zn at 1.97 Å (4 O), In at 2.05 Å (5 O), Zn at 2.42 Å (6 O)", "moved_from_there_Å": 0.29, "initial-state_shift_in_r²SCAN_eV": -0.24, "of_which_the_change_from_the_perfect_film_eV": -0.38, "shift_with_the_hole_eV": {"r²SCAN": -0.16, "LAK": -0.17, "HSE06": -0.19}}, {"line": "Zn 2p of atom 58", "is": "the nearest metal to an H on metal", "neighbours": "O at 1.91, 1.98 and 2.00 Å; H at 1.67 Å; nearest metal Zn at 2.86 Å", "from_the_defect_Å": 1.67, "in_the_perfect_film": "O at 1.90, 1.93, 1.97 and 1.99 Å; nearest metal Ga at 2.89 Å", "moved_from_there_Å": 0.24, "initial-state_shift_in_r²SCAN_eV": 0.41, "of_which_the_change_from_the_perfect_film_eV": 0.79, "shift_with_the_hole_eV": {"r²SCAN": -0.02, "LAK": -0.03, "HSE06": -0.05}}, {"line": "In 3d of atom 10", "is": "a metal with a share of the trapped electrons", "neighbours": "O at 2.16, 2.30, 2.44, 2.47 and 2.56 Å; nearest metal Zn at 2.69 Å", "from_the_defect_Å": 1.86, "in_the_perfect_film": "O at 2.05, 2.12, 2.18, 2.23, 2.27 and 2.35 Å; nearest metal Zn at 3.07 Å", "moved_from_there_Å": 0.26, "s_electrons_gained_in_r²SCAN": 0.22, "initial-state_shift_in_r²SCAN_eV": 0.23, "of_which_the_change_from_the_perfect_film_eV": 0.32, "shift_with_the_hole_eV": {"r²SCAN": -0.44, "LAK": -0.39, "HSE06": -0.5}}, {"line": "Zn 2p of atom 71", "is": "a metal with a share of the trapped electrons", "neighbours": "O at 1.99, 2.01 and 2.08 Å; nearest metal In at 2.69 Å", "from_the_defect_Å": 1.78, "in_the_perfect_film": "O at 1.94, 1.96, 1.98 and 2.06 Å; nearest metal Ga at 2.94 Å", "moved_from_there_Å": 0.26, "s_electrons_gained_in_r²SCAN": 0.05, "initial-state_shift_in_r²SCAN_eV": 0.77, "of_which_the_change_from_the_perfect_film_eV": 0.75, "shift_with_the_hole_eV": {"r²SCAN": 0.15, "LAK": 0.15, "HSE06": 0.12}}], "other_atoms_within_4_Å": {"columns": "the atom (and its neighbours), its distance from the defect in Å, its initial-state shift in r²SCAN, and the change in that from the perfect film, in eV", "rows": ["In 11 (5 O and 1 H, was 5 O) 1.96 0.24 -0.17", "O 141 (InGa2) 2.65 0.48 -0.27", "O 101 (InGa2) 2.69 -0.06 -0.21", "O 108 (InGaZn2) 2.90 0.46 0.07", "Ga 40 (4 O) 2.96 0.26 -0.15", "O 139 (In3Ga) 3.05 0.69 -0.12", "O 82 (InGaZn) 3.14 -0.18 0.05", "O 72 (InZn3) 3.14 -0.47 0.06", "O 100 (In3Ga) 3.21 0.03 -0.37", "O 75 (In3Ga) 3.23 -0.01 0.03", "O 73 (In2Zn2) 3.28 -0.05 -0.01", "Ga 37 (4 O) 3.31 0.16 -0.12", "O 143 (In2Ga) 3.34 0.07 -0.04", "O 135 (In3Zn) 3.37 -0.30 -0.14", "O 158 (InGaZn2) 3.41 0.38 -0.06", "Zn 67 (6 O) 3.48 -0.38 -0.05", "Zn 50 (4 O) 3.57 0.10 0.06", "O 125 (InGaZn2, was InGaZn) 3.69 -0.10 -0.04", "In 14 (6 O) 3.69 -0.03 -0.09", "In 25 (6 O) 3.83 -0.21 0.03", "In 12 (6 O) 3.87 0.17 -0.05", "O 87 (In3Zn2) 4.00 -0.01 -0.15"]}, "initial-state_shifts_in_r²SCAN_of_the_cell's_95_O": {"mean_change_from_the_perfect_film_of_the_15_within_4_Å_eV": -0.1, "greatest_eV": {"here": 1.02, "at_the_same_sites_in_the_perfect_film": 1.0}, "number_over_+0.8_eV": {"here": 2, "at_the_same_sites_in_the_perfect_film": 3}}, "rough_addition_to_the_shifts_beside_the_defect_if_it_were_alone,_with_no_background_or_free_carriers,_as_a_point_charge_in_the_film's_calculated_static_permittivity_eV": -0.19, "mean_seconds_for_one_hole_on_16_vCPUs,_with_the_last_two_starting_from_r²SCAN's_orbitals": {"the start in PBEsol": 228, "r²SCAN": 379, "LAK": 505, "HSE06": 2860}, "run_times": ["r²SCAN ground state, with core levels and field gradients, in VASP, 2 runs (168 atoms): 471 to 914 s each on 16 vCPUs (AMD EPYC, Intel Xeon).", "single points with a core hole in r²SCAN, then LAK, then HSE06, in VASP, 4 runs (168 atoms): 2,953 to 5,165 s each on 16 vCPUs (AMD EPYC).", "LAK ground state, with core levels and field gradients, in VASP (168 atoms): 942 s on 16 vCPUs (AMD EPYC).", "HSE06 ground state, with core levels and field gradients, in VASP (168 atoms): 2,261 s on 16 vCPUs (AMD EPYC)."]}